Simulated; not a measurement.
{"formula": "RhPt6Ag", "space_group": "P4/mmm", "property": "magnetic ground state among collinear orders", "method": {"name": "r²SCAN", "program": "dft", "known_error": "On metals with no moment on V to Ni or in an f shell in our tests, it told rightly whether a magnet has a net moment or is an antiferromagnet in 4 of 7, gave moments to 7 of 18 that have no magnetic order, and made weak magnets' moments several times too large. Its competing phases and elements may have used any of our builds. Put on one zero, their energies agreed within 0.13 meV per atom in nine of ten, but about one magnetic run in fifty ended in another state."}, "notes": ["The moments are spins alone, and a site's is that within a sphere whose radius is about 0.4 of its atom's shortest bond.", "A label such as Pt1 counts that element's sites, in the structure's order.", "The values with spin–orbit coupling rest on a further run, with no atom moved and the spins started along c. All the others leave it out.", "The magnetic orders were compared without spin–orbit coupling, which is strong on Rh, and can change which is lowest.", "r²SCAN can give a metal moments that are too large, or that the real one lacks, and can choose the wrong order."], "caution": "Some of these results are doubtful; see the notes after them.", "values": {"magnetic_order": "ferromagnetic", "kind_of_order_is_decided_in_this_method": true, "net_moment_μB_per_formula_unit": 2.96, "magnetisation_T": 0.28, "site_moments_μB": {"Rh": 1.2, "Pt1": 0.32, "Pt2": 0.22, "Pt3": 0.33}, "spin_polarisation_at_fermi_level_percent": -4, "with_spin_orbit": {"sizes_of_spin_moments_μB": {"Rh": 0.94, "Pt": 0.22}, "net_spin_moment_μB_per_formula_unit": 2.15}, "without_it_on_the_same_k_points": {"sizes_of_spin_moments_μB": {"Rh": 1.13, "Pt": {"from": 0.18, "to": 0.29}}, "net_spin_moment_μB_per_formula_unit": 2.64}, "list_of_orders": [{"order": "parallel spins", "energy_meV_per_magnetic_atom": 0}, {"order": "spins opposed in none of the Rh–Rh pairs at 3.95 Å and half at 7.87 Å", "energy_meV_per_magnetic_atom": 16.5}, {"order": "spins opposed in none of the Rh–Rh pairs at 3.95 Å and all at 7.87 Å", "energy_meV_per_magnetic_atom": 29}, {"order": "spins opposed in half of the Rh–Rh pairs at 3.95 Å and all at 7.87 Å (0.9 μB on Rh)", "energy_meV_per_magnetic_atom": 90}, {"order": "spins opposed in all of the Rh–Rh pairs at 3.95 Å and all at 7.87 Å (0.8 μB on Rh)", "energy_meV_per_magnetic_atom": 117}]}, "structure": {"cell": {"a": 3.947, "c": 7.872}, "sites": [["Rh", "1a", 0, 0, 0], ["Pt", "1c", 0.5, 0.5, 0], ["Pt", "1d", 0.5, 0.5, 0.5], ["Pt", "4i", 0, 0.5, 0.2446], ["Ag", "1b", 0, 0, 0.5]], "relaxed_in": "r²SCAN", "starting_structure": "a calculated one from the Alexandria database"}, "ground_state": {"method": "r²SCAN", "program": "dft", "energy_above_hull_meV_per_atom": 24}, "notes_on_the_results": {"notes": ["By their coarse meshes of k-points, the list's energies can be several meV off.", "The polarisation is averaged over about 0.1 eV, and is negative since it favours the minority spin.", "This is the lowest state found from nine collinear starts. The list's distances and energies, per Rh, are from rougher runs with fewer k-points, on the structure relaxed from parallel spins. With the full k-points, and relaxed only where that promised a gain, the best other state of short period (spins opposed in none of the pairs at 3.95 Å and all at 7.87 Å) lies 36 meV per Rh higher. An order that turns over less often, as with two layers up and two down, or unevenly, as with one spin in four, lies closer to parallel spins, at +23 meV per Rh with the full k-points, but isn't counted as the best other state. The list leaves out further states, from +115 up."]}}